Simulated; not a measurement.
{"material": "amorphous Sc₀.₆Nb₀.₄O₁.₉ on GaN", "family": "amorphous insulators on GaN and silicon carbide", "design": {"channel": "GaN", "host": "Sc", "guest": "Nb", "share": 0.4, "nitrogen": 0}, "what": "one periodic stack of amorphous Sc₀.₆Nb₀.₄O₁.₉ and GaN(0001), with two interfaces", "formula": "Ga120Nb15Sc23H18N120O81", "method": "Quenched from the melt with the learned potential PET-MAD, and partly relaxed in r²SCAN with the channel's inner planes held. The barriers use this stack's line-up, HSE06 edges for the channel, and dielectric-dependent PBE0 edges for the vibrating glass. The channel is two mirrored halves, whose backs are capped with hydrogen and face each other across a gap.", "check_against_measurements": {"summary": "Barriers for holes were compared with 18 photoemission values from three groups, mostly of simple oxides on GaN. A change of insulator within one group's values was 0.63 eV off, against 1.03 eV for predicting no change, but among the metal oxides alone it was hardly better than predicting no change. Barriers for electrons failed the same check (1.6 eV off, no better than no change), and oxynitrides, the interface's own dipole and the other properties are unchecked.", "properties": {"barrier for holes": {"bar": "missed, with an error in a change of 0.63 eV, where 0.5 was allowed and predicting no change gives 1.03", "least_change_taken_as_resolved": "0.65 eV"}}, "failed": {"barrier for electrons": "an error in a change of 1.63 eV, against a bar of 0.50 and 1.60 for predicting no change"}}, "caveats": ["The hybrid's gaps of these glasses can miss those of real films by about 2 eV either way. Silica's is 9.9 eV against a measured 8.9 (Afanas'ev and Stesmans, 2000), and MgO's barriers on GaN are 2.3 eV for holes and 0.1 for electrons, against a measured 1.2 and 2.8 (Supardan and colleagues, 2019)."], "caution": "Some of these results are doubtful; see the notes after them.", "quench_ps": 13.8, "barriers_ev": {"electrons": 1.43, "holes": 1.104}, "r2scan_gap_at_one_k_point_ev": 2.325, "largest_force_left_ev_angstrom": 0.576, "structure_from_learned_potential": {"lattice_angstrom": [[9.567, 5.524, 0.0], [-9.567, 5.524, 0.0], [0.0, 0.0, 46.997]], "sites_fractional": [["Ga", 0.0026, 0.5069, 0.598], ["Ga", 0.1675, 0.8374, 0.5963], ["Ga", 0.9993, 0.0057, 0.5962], ["Ga", 0.1717, 0.3403, 0.6], ["Ga", 0.3336, 0.6714, 0.5959], ["Ga", 0.3271, 0.167, 0.5972], ["Ga", 0.5006, 0.5074, 0.5982], ["Ga", 0.6659, 0.8397, 0.5947], ["Ga", 0.4999, 0.0045, 0.5933], ["Ga", 0.6638, 0.3353, 0.5978], ["Ga", 0.8373, 0.6745, 0.5968], ["Ga", 0.8353, 0.1761, 0.5977], ["N", 0.1666, 0.6694, 0.5831], ["N", 0.3308, 0.0036, 0.5822], ["N", 0.1655, 0.1738, 0.5837], ["N", 0.3339, 0.5041, 0.5835], ["N", 0.4976, 0.8354, 0.5817], ["N", 0.4985, 0.3373, 0.585], ["N", 0.6685, 0.6713, 0.5838], ["N", 0.8341, 0.0091, 0.5829], ["N", 0.6693, 0.174, 0.5828], ["N", 0.8316, 0.5023, 0.5844], ["N", 0.0023, 0.8408, 0.5827], ["N", 0.0059, 0.3408, 0.5847], ["Ga", 0.1665, 0.6666, 0.5417], ["Ga", 0.3321, 0.0003, 0.5412], ["Ga", 0.1666, 0.1682, 0.5421], ["Ga", 0.3329, 0.4997, 0.5421], ["Ga", 0.4993, 0.8329, 0.5408], ["Ga", 0.4999, 0.3339, 0.5425], ["Ga", 0.6668, 0.6666, 0.542], ["Ga", 0.8339, 0.0019, 0.5416], ["Ga", 0.6681, 0.1684, 0.5415], ["Ga", 0.8332, 0.5, 0.5423], ["Ga", 0.0005, 0.8345, 0.5416], ["Ga", 0.0017, 0.3345, 0.5427], ["N", 0.0, 0.5, 0.5281], ["N", 0.1667, 0.8333, 0.5281], ["N", 0.0, 0.0, 0.5281], ["N", 0.1667, 0.3333, 0.5281], ["N", 0.3333, 0.6667, 0.5281], ["N", 0.3333, 0.1667, 0.5281], ["N", 0.5, 0.5, 0.5281], ["N", 0.6667, 0.8333, 0.5281], ["N", 0.5, 0.0, 0.5281], ["N", 0.6667, 0.3333, 0.5281], ["N", 0.8333, 0.6667, 0.5281], ["N", 0.8333, 0.1667, 0.5281], ["Ga", 0.0, 0.5, 0.4865], ["Ga", 0.1667, 0.8333, 0.4865], ["Ga", 0.0, 0.0, 0.4865], ["Ga", 0.1667, 0.3333, 0.4865], ["Ga", 0.3333, 0.6667, 0.4865], ["Ga", 0.3333, 0.1667, 0.4865], ["Ga", 0.5, 0.5, 0.4865], ["Ga", 0.6667, 0.8333, 0.4865], ["Ga", 0.5, 0.0, 0.4865], ["Ga", 0.6667, 0.3333, 0.4865], ["Ga", 0.8333, 0.6667, 0.4865], ["Ga", 0.8333, 0.1667, 0.4865], ["N", 0.1667, 0.6667, 0.4729], ["N", 0.3333, 1.0, 0.4729], ["N", 0.1667, 0.1667, 0.4729], ["N", 0.3333, 0.5, 0.4729], ["N", 0.5, 0.8333, 0.4729], ["N", 0.5, 0.3333, 0.4729], ["N", 0.6667, 0.6667, 0.4729], ["N", 0.8333, 1.0, 0.4729], ["N", 0.6667, 0.1667, 0.4729], ["N", 0.8333, 0.5, 0.4729], ["N", 0.0, 0.8333, 0.4729], ["N", 1.0, 0.3333, 0.4729], ["Ga", 0.1667, 0.6667, 0.4312], ["Ga", 0.3333, 1.0, 0.4312], ["Ga", 0.1667, 0.1667, 0.4312], ["Ga", 0.3333, 0.5, 0.4312], ["Ga", 0.5, 0.8333, 0.4312], ["Ga", 0.5, 0.3333, 0.4312], ["Ga", 0.6667, 0.6667, 0.4312], ["Ga", 0.8333, 1.0, 0.4312], ["Ga", 0.6667, 0.1667, 0.4312], ["Ga", 0.8333, 0.5, 0.4312], ["Ga", 0.0, 0.8333, 0.4312], ["Ga", 1.0, 0.3333, 0.4312], ["N", 0.0, 0.5, 0.4176], ["N", 0.1667, 0.8333, 0.4176], ["N", 0.0, 0.0, 0.4176], ["N", 0.1667, 0.3333, 0.4176], ["N", 0.3333, 0.6667, 0.4176], ["N", 0.3333, 0.1667, 0.4176], ["N", 0.5, 0.5, 0.4176], ["N", 0.6667, 0.8333, 0.4176], ["N", 0.5, 0.0, 0.4176], ["N", 0.6667, 0.3333, 0.4176], ["N", 0.8333, 0.6667, 0.4176], ["N", 0.8333, 0.1667, 0.4176], ["Ga", 0.0, 0.5, 0.376], ["Ga", 0.1667, 0.8333, 0.376], ["Ga", 0.0, 0.0, 0.376], ["Ga", 0.1667, 0.3333, 0.376], ["Ga", 0.3333, 0.6667, 0.376], ["Ga", 0.3333, 0.1667, 0.376], ["Ga", 0.5, 0.5, 0.376], ["Ga", 0.6667, 0.8333, 0.376], ["Ga", 0.5, 0.0, 0.376], ["Ga", 0.6667, 0.3333, 0.376], ["Ga", 0.8333, 0.6667, 0.376], ["Ga", 0.8333, 0.1667, 0.376], ["N", 0.1667, 0.6667, 0.3623], ["N", 0.3333, 1.0, 0.3623], ["N", 0.1667, 0.1667, 0.3623], ["N", 0.3333, 0.5, 0.3623], ["N", 0.5, 0.8333, 0.3623], ["N", 0.5, 0.3333, 0.3623], ["N", 0.6667, 0.6667, 0.3623], ["N", 0.8333, 1.0, 0.3623], ["N", 0.6667, 0.1667, 0.3623], ["N", 0.8333, 0.5, 0.3623], ["N", 0.0, 0.8333, 0.3623], ["N", 1.0, 0.3333, 0.3623], ["H", 0.3333, 1.0, 0.3406], ["H", 0.1667, 0.1667, 0.3406], ["H", 0.3333, 0.5, 0.3406], ["H", 0.5, 0.8333, 0.3406], ["H", 0.6667, 0.6667, 0.3406], ["H", 0.6667, 0.1667, 0.3406], ["H", 0.8333, 0.5, 0.3406], ["H", 0.0, 0.8333, 0.3406], ["H", 1.0, 0.3333, 0.3406], ["Ga", 0.0009, 0.5019, 0.9997], ["Ga", 0.1683, 0.8361, 0.0001], ["Ga", 0.0009, 0.0036, 0.9995], ["Ga", 0.1683, 0.3347, 0.0004], ["Ga", 0.3344, 0.6685, 0.0016], ["Ga", 0.3315, 0.1661, 0.0007], ["Ga", 0.4997, 0.503, 0.0027], ["Ga", 0.6706, 0.8381, 0.0005], ["Ga", 0.5005, 0.0018, 0.0012], ["Ga", 0.6669, 0.3366, 0.9984], ["Ga", 0.8365, 0.6714, 0.0018], ["Ga", 0.8343, 0.1688, 0.9988], ["N", 0.1667, 0.6683, 0.0138], ["N", 0.3336, 0.0011, 0.0145], ["N", 0.1668, 0.1691, 0.0141], ["N", 0.3328, 0.5011, 0.0143], ["N", 0.5017, 0.8346, 0.0142], ["N", 0.5002, 0.3343, 0.0132], ["N", 0.6681, 0.6701, 0.0143], ["N", 0.8352, 0.0041, 0.014], ["N", 0.6684, 0.1717, 0.0125], ["N", 0.834, 0.5014, 0.0131], ["N", 0.0024, 0.8374, 0.0134], ["N", 0.0013, 0.3354, 0.0132], ["Ga", 0.1664, 0.6668, 0.0553], ["Ga", 0.3332, 0.9999, 0.0556], ["Ga", 0.1665, 0.1668, 0.0553], ["Ga", 0.3327, 0.4998, 0.0558], ["Ga", 0.5005, 0.8336, 0.0555], ["Ga", 0.5003, 0.3327, 0.0552], ["Ga", 0.6672, 0.6678, 0.0557], ["Ga", 0.834, 0.0009, 0.0552], ["Ga", 0.6675, 0.1678, 0.0547], ["Ga", 0.8334, 0.4996, 0.055], ["Ga", 0.0009, 0.8346, 0.0552], ["Ga", 0.0001, 0.3334, 0.0549], ["N", 0.0, 0.5, 0.0689], ["N", 0.1667, 0.8333, 0.0689], ["N", 0.0, 0.0, 0.0689], ["N", 0.1667, 0.3333, 0.0689], ["N", 0.3333, 0.6667, 0.0689], ["N", 0.3333, 0.1667, 0.0689], ["N", 0.5, 0.5, 0.0689], ["N", 0.6667, 0.8333, 0.0689], ["N", 0.5, 0.0, 0.0689], ["N", 0.6667, 0.3333, 0.0689], ["N", 0.8333, 0.6667, 0.0689], ["N", 0.8333, 0.1667, 0.0689], ["Ga", 0.0, 0.5, 0.1105], ["Ga", 0.1667, 0.8333, 0.1105], ["Ga", 0.0, 0.0, 0.1105], ["Ga", 0.1667, 0.3333, 0.1105], ["Ga", 0.3333, 0.6667, 0.1105], ["Ga", 0.3333, 0.1667, 0.1105], ["Ga", 0.5, 0.5, 0.1105], ["Ga", 0.6667, 0.8333, 0.1105], ["Ga", 0.5, 0.0, 0.1105], ["Ga", 0.6667, 0.3333, 0.1105], ["Ga", 0.8333, 0.6667, 0.1105], ["Ga", 0.8333, 0.1667, 0.1105], ["N", 0.1667, 0.6667, 0.1241], ["N", 0.3333, 1.0, 0.1241], ["N", 0.1667, 0.1667, 0.1241], ["N", 0.3333, 0.5, 0.1241], ["N", 0.5, 0.8333, 0.1241], ["N", 0.5, 0.3333, 0.1241], ["N", 0.6667, 0.6667, 0.1241], ["N", 0.8333, 1.0, 0.1241], ["N", 0.6667, 0.1667, 0.1241], ["N", 0.8333, 0.5, 0.1241], ["N", 0.0, 0.8333, 0.1241], ["N", 1.0, 0.3333, 0.1241], ["Ga", 0.1667, 0.6667, 0.1658], ["Ga", 0.3333, 1.0, 0.1658], ["Ga", 0.1667, 0.1667, 0.1658], ["Ga", 0.3333, 0.5, 0.1658], ["Ga", 0.5, 0.8333, 0.1658], ["Ga", 0.5, 0.3333, 0.1658], ["Ga", 0.6667, 0.6667, 0.1658], ["Ga", 0.8333, 1.0, 0.1658], ["Ga", 0.6667, 0.1667, 0.1658], ["Ga", 0.8333, 0.5, 0.1658], ["Ga", 0.0, 0.8333, 0.1658], ["Ga", 1.0, 0.3333, 0.1658], ["N", 0.0, 0.5, 0.1794], ["N", 0.1667, 0.8333, 0.1794], ["N", 0.0, 0.0, 0.1794], ["N", 0.1667, 0.3333, 0.1794], ["N", 0.3333, 0.6667, 0.1794], ["N", 0.3333, 0.1667, 0.1794], ["N", 0.5, 0.5, 0.1794], ["N", 0.6667, 0.8333, 0.1794], ["N", 0.5, 0.0, 0.1794], ["N", 0.6667, 0.3333, 0.1794], ["N", 0.8333, 0.6667, 0.1794], ["N", 0.8333, 0.1667, 0.1794], ["Ga", 0.0, 0.5, 0.221], ["Ga", 0.1667, 0.8333, 0.221], ["Ga", 0.0, 0.0, 0.221], ["Ga", 0.1667, 0.3333, 0.221], ["Ga", 0.3333, 0.6667, 0.221], ["Ga", 0.3333, 0.1667, 0.221], ["Ga", 0.5, 0.5, 0.221], ["Ga", 0.6667, 0.8333, 0.221], ["Ga", 0.5, 0.0, 0.221], ["Ga", 0.6667, 0.3333, 0.221], ["Ga", 0.8333, 0.6667, 0.221], ["Ga", 0.8333, 0.1667, 0.221], ["N", 0.1667, 0.6667, 0.2347], ["N", 0.3333, 1.0, 0.2347], ["N", 0.1667, 0.1667, 0.2347], ["N", 0.3333, 0.5, 0.2347], ["N", 0.5, 0.8333, 0.2347], ["N", 0.5, 0.3333, 0.2347], ["N", 0.6667, 0.6667, 0.2347], ["N", 0.8333, 1.0, 0.2347], ["N", 0.6667, 0.1667, 0.2347], ["N", 0.8333, 0.5, 0.2347], ["N", 0.0, 0.8333, 0.2347], ["N", 1.0, 0.3333, 0.2347], ["H", 0.3333, 1.0, 0.2564], ["H", 0.1667, 0.1667, 0.2564], ["H", 0.3333, 0.5, 0.2564], ["H", 0.5, 0.8333, 0.2564], ["H", 0.6667, 0.6667, 0.2564], ["H", 0.6667, 0.1667, 0.2564], ["H", 0.8333, 0.5, 0.2564], ["H", 0.0, 0.8333, 0.2564], ["H", 1.0, 0.3333, 0.2564], ["Nb", 0.7429, 0.4558, 0.8052], ["O", 0.461, 0.0959, 0.7929], ["Sc", 0.5364, 0.8586, 0.7402], ["Sc", 0.8021, 0.4857, 0.7228], ["O", 0.4983, 0.8831, 0.779], ["O", 0.0828, 0.9123, 0.6807], ["Nb", 0.0123, 0.7334, 0.6617], ["Nb", 0.0906, 0.7027, 0.8258], ["Sc", 0.2667, 0.9349, 0.7059], ["O", 0.4726, 0.7085, 0.6856], ["O", 0.8359, 0.8645, 0.9076], ["O", 0.1408, 0.6461, 0.8583], ["O", 0.6652, 0.8745, 0.6327], ["O", 0.7792, 0.7874, 0.6783], ["O", 0.7433, 0.903, 0.7299], ["O", 0.0007, 0.0184, 0.9606], ["Sc", 0.3197, 0.898, 0.7749], ["O", 0.2635, 0.1389, 0.8203], ["O", 0.4587, 0.4667, 0.6912], ["O", 0.3382, 0.6648, 0.9616], ["O", 0.2062, 0.3655, 0.64], ["O", 0.1983, 0.5012, 0.689], ["O", 0.8165, 0.2975, 0.694], ["O", 0.3453, 0.8394, 0.9131], ["O", 0.4785, 0.6771, 0.9136], ["O", 0.9662, 0.2402, 0.7392], ["O", 0.197, 0.2434, 0.7101], ["O", 0.6545, 0.3193, 0.6398], ["Sc", 0.0155, 0.3365, 0.9384], ["O", 0.9895, 0.5166, 0.6376], ["O", 0.845, 0.227, 0.6362], ["Sc", 0.5006, 0.8733, 0.6593], ["O", 0.226, 0.0551, 0.9069], ["Sc", 0.507, 0.5121, 0.8421], ["O", 0.7357, 0.6285, 0.7849], ["Sc", 0.1777, 0.6671, 0.9407], ["Sc", 0.5097, 0.8403, 0.9414], ["O", 0.4877, 0.5316, 0.6368], ["Nb", 0.8175, 0.9484, 0.661], ["O", 0.183, 0.5159, 0.9152], ["Sc", 0.336, 0.9994, 0.9404], ["O", 0.3847, 0.357, 0.7498], ["O", 0.3687, 0.5284, 0.8649], ["Nb", 0.4081, 0.3082, 0.7129], ["O", 0.4866, 0.9879, 0.9623], ["Nb", 0.7863, 0.8018, 0.758], ["O", 0.4271, 0.9756, 0.6831], ["O", 0.5075, 0.5191, 0.9621], ["O", 0.9773, 0.9174, 0.7626], ["Nb", 0.8336, 0.367, 0.6575], ["O", 0.458, 0.5947, 0.8077], ["O", 0.8664, 0.5481, 0.6808], ["Nb", 0.1488, 0.3026, 0.7445], ["Nb", 0.455, 0.1966, 0.8243], ["Nb", 0.6628, 0.7659, 0.8937], ["O", 0.3081, 0.1401, 0.9622], ["Sc", 0.809, 0.1188, 0.7125], ["O", 0.1557, 0.8082, 0.6349], ["Sc", 0.4916, 0.9726, 0.8835], ["O", 0.851, 0.1807, 0.9597], ["O", 0.9853, 0.7738, 0.84], ["O", 0.6361, 0.0737, 0.7359], ["O", 0.4596, 0.3243, 0.86], ["O", 0.1368, 0.2006, 0.7775], ["Nb", 0.3475, 0.5348, 0.6593], ["Sc", 0.5602, 0.1815, 0.7524], ["Sc", 0.6193, 0.6693, 0.7042], ["O", 0.6453, 0.9389, 0.906], ["O", 0.4247, 0.0814, 0.8589], ["Sc", 0.1409, 0.117, 0.6681], ["O", 0.5118, 0.3794, 0.8054], ["O", 0.3506, 0.049, 0.7422], ["O", 0.0007, 0.54, 0.733], ["O", 0.9437, 0.5428, 0.8076], ["O", 0.017, 0.5052, 0.9602], ["Sc", 0.4609, 0.7729, 0.8143], ["O", 0.1494, 0.8813, 0.7955], ["O", 0.5488, 0.673, 0.7456], ["O", 0.5025, 0.1481, 0.9115], ["O", 0.1828, 0.3421, 0.9599], ["O", 0.6696, 0.29, 0.8255], ["O", 0.9856, 0.0183, 0.6354], ["O", 0.9534, 0.0936, 0.685], ["O", 0.7293, 0.847, 0.7914], ["Sc", 0.3446, 0.4943, 0.9328], ["O", 0.7179, 0.5594, 0.8361], ["Sc", 0.809, 0.767, 0.8239], ["O", 0.6779, 0.8609, 0.9615], ["Nb", 0.1005, 0.0296, 0.7965], ["O", 0.3111, 0.7872, 0.7357], ["O", 0.2238, 0.4959, 0.7473], ["Sc", 0.1642, 0.1577, 0.9362], ["O", 0.3313, 0.1458, 0.6883], ["O", 0.1785, 0.8288, 0.9607], ["O", 0.7623, 0.6434, 0.7289], ["O", 0.4524, 0.824, 0.8568], ["O", 0.8171, 0.6683, 0.9619], ["Nb", 0.1748, 0.6051, 0.7185], ["Sc", 0.3022, 0.6436, 0.8786], ["O", 0.4947, 0.0122, 0.6316], ["Sc", 0.4604, 0.1367, 0.6561], ["O", 0.8754, 0.704, 0.6348], ["Nb", 0.666, 0.5292, 0.9441], ["O", 0.6649, 0.7491, 0.8545], ["O", 0.6565, 0.5814, 0.9065], ["O", 0.345, 0.6765, 0.6363], ["O", 0.7147, 0.3809, 0.7661], ["O", 0.6885, 0.9938, 0.6794], ["O", 0.9627, 0.9836, 0.8208], ["O", 0.3579, 0.3275, 0.9157], ["O", 0.3056, 0.147, 0.636], ["O", 0.0105, 0.1805, 0.9169], ["Nb", 0.3934, 0.2046, 0.8921], ["O", 0.5824, 0.3165, 0.7172], ["Sc", 0.5139, 0.5245, 0.7751], ["Sc", 0.8454, 0.014, 0.9362], ["O", 0.2691, 0.7449, 0.8066], ["O", 0.6638, 0.3716, 0.9585], ["O", 0.1504, 0.7247, 0.691]]}, "structure_after_r2scan": {"lattice_angstrom": [[9.567, 5.524, 0.0], [-9.567, 5.524, 0.0], [0.0, 0.0, 46.997]], "sites_fractional": [["Ga", 0.0022, 0.5022, 0.598], ["Ga", 0.1679, 0.8328, 0.5965], ["Ga", 0.9994, 0.001, 0.5965], ["Ga", 0.1709, 0.3373, 0.5986], ["Ga", 0.3339, 0.6671, 0.5964], ["Ga", 0.327, 0.1626, 0.5982], ["Ga", 0.501, 0.5032, 0.5982], ["Ga", 0.6662, 0.8355, 0.5945], ["Ga", 0.5, 0.0001, 0.5938], ["Ga", 0.6634, 0.3303, 0.5981], ["Ga", 0.8378, 0.6697, 0.597], ["Ga", 0.8358, 0.1718, 0.5975], ["N", 0.167, 0.6652, 0.5832], ["N", 0.3313, 0.0003, 0.5826], ["N", 0.1658, 0.1695, 0.584], ["N", 0.3353, 0.5016, 0.5832], ["N", 0.4978, 0.8316, 0.5819], ["N", 0.4979, 0.3326, 0.5853], ["N", 0.6694, 0.6674, 0.5838], ["N", 0.8348, 0.0051, 0.583], ["N", 0.6689, 0.1696, 0.5829], ["N", 0.8312, 0.4977, 0.5844], ["N", 0.0027, 0.8365, 0.5829], ["N", 0.0049, 0.3372, 0.5842], ["Ga", 0.1666, 0.6662, 0.5418], ["Ga", 0.3323, 0.0001, 0.5416], ["Ga", 0.1668, 0.1676, 0.5423], ["Ga", 0.3334, 0.4999, 0.542], ["Ga", 0.4991, 0.8325, 0.541], ["Ga", 0.4997, 0.3332, 0.5428], ["Ga", 0.667, 0.666, 0.542], ["Ga", 0.8341, 0.0016, 0.5417], ["Ga", 0.6678, 0.1678, 0.5416], ["Ga", 0.833, 0.4994, 0.5424], ["Ga", 0.0006, 0.8339, 0.5417], ["Ga", 0.0014, 0.3343, 0.5425], ["N", 0.0, 0.5, 0.5281], ["N", 0.1667, 0.8333, 0.5281], ["N", 0.0, 0.0, 0.5281], ["N", 0.1667, 0.3333, 0.5281], ["N", 0.3333, 0.6667, 0.5281], ["N", 0.3333, 0.1667, 0.5281], ["N", 0.5, 0.5, 0.5281], ["N", 0.6667, 0.8333, 0.5281], ["N", 0.5, 0.0, 0.5281], ["N", 0.6667, 0.3333, 0.5281], ["N", 0.8333, 0.6667, 0.5281], ["N", 0.8333, 0.1667, 0.5281], ["Ga", 0.0, 0.5, 0.4865], ["Ga", 0.1667, 0.8333, 0.4865], ["Ga", 0.0, 0.0, 0.4865], ["Ga", 0.1667, 0.3333, 0.4865], ["Ga", 0.3333, 0.6667, 0.4865], ["Ga", 0.3333, 0.1667, 0.4865], ["Ga", 0.5, 0.5, 0.4865], ["Ga", 0.6667, 0.8333, 0.4865], ["Ga", 0.5, 0.0, 0.4865], ["Ga", 0.6667, 0.3333, 0.4865], ["Ga", 0.8333, 0.6667, 0.4865], ["Ga", 0.8333, 0.1667, 0.4865], ["N", 0.1667, 0.6667, 0.4729], ["N", 0.3333, 1.0, 0.4729], ["N", 0.1667, 0.1667, 0.4729], ["N", 0.3333, 0.5, 0.4729], ["N", 0.5, 0.8333, 0.4729], ["N", 0.5, 0.3333, 0.4729], ["N", 0.6667, 0.6667, 0.4729], ["N", 0.8333, 1.0, 0.4729], ["N", 0.6667, 0.1667, 0.4729], ["N", 0.8333, 0.5, 0.4729], ["N", 0.0, 0.8333, 0.4729], ["N", 1.0, 0.3333, 0.4729], ["Ga", 0.1667, 0.6667, 0.4312], ["Ga", 0.3333, 1.0, 0.4312], ["Ga", 0.1667, 0.1667, 0.4312], ["Ga", 0.3333, 0.5, 0.4312], ["Ga", 0.5, 0.8333, 0.4312], ["Ga", 0.5, 0.3333, 0.4312], ["Ga", 0.6667, 0.6667, 0.4312], ["Ga", 0.8333, 1.0, 0.4312], ["Ga", 0.6667, 0.1667, 0.4312], ["Ga", 0.8333, 0.5, 0.4312], ["Ga", 0.0, 0.8333, 0.4312], ["Ga", 1.0, 0.3333, 0.4312], ["N", 0.0, 0.5, 0.4176], ["N", 0.1667, 0.8333, 0.4176], ["N", 0.0, 0.0, 0.4176], ["N", 0.1667, 0.3333, 0.4176], ["N", 0.3333, 0.6667, 0.4176], ["N", 0.3333, 0.1667, 0.4176], ["N", 0.5, 0.5, 0.4176], ["N", 0.6667, 0.8333, 0.4176], ["N", 0.5, 0.0, 0.4176], ["N", 0.6667, 0.3333, 0.4176], ["N", 0.8333, 0.6667, 0.4176], ["N", 0.8333, 0.1667, 0.4176], ["Ga", 0.0, 0.5, 0.376], ["Ga", 0.1667, 0.8333, 0.376], ["Ga", 0.0, 0.0, 0.376], ["Ga", 0.1667, 0.3333, 0.376], ["Ga", 0.3333, 0.6667, 0.376], ["Ga", 0.3333, 0.1667, 0.376], ["Ga", 0.5, 0.5, 0.376], ["Ga", 0.6667, 0.8333, 0.376], ["Ga", 0.5, 0.0, 0.376], ["Ga", 0.6667, 0.3333, 0.376], ["Ga", 0.8333, 0.6667, 0.376], ["Ga", 0.8333, 0.1667, 0.376], ["N", 0.1667, 0.6667, 0.3623], ["N", 0.3333, 1.0, 0.3623], ["N", 0.1667, 0.1667, 0.3623], ["N", 0.3333, 0.5, 0.3623], ["N", 0.5, 0.8333, 0.3623], ["N", 0.5, 0.3333, 0.3623], ["N", 0.6667, 0.6667, 0.3623], ["N", 0.8333, 1.0, 0.3623], ["N", 0.6667, 0.1667, 0.3623], ["N", 0.8333, 0.5, 0.3623], ["N", 0.0, 0.8333, 0.3623], ["N", 1.0, 0.3333, 0.3623], ["H", 0.3333, 1.0, 0.3406], ["H", 0.1667, 0.1667, 0.3406], ["H", 0.3333, 0.5, 0.3406], ["H", 0.5, 0.8333, 0.3406], ["H", 0.6667, 0.6667, 0.3406], ["H", 0.6667, 0.1667, 0.3406], ["H", 0.8333, 0.5, 0.3406], ["H", 0.0, 0.8333, 0.3406], ["H", 1.0, 0.3333, 0.3406], ["Ga", 0.9988, 0.4984, 0.9995], ["Ga", 0.1663, 0.833, 0.9999], ["Ga", 0.9982, 0.9997, 0.9985], ["Ga", 0.1661, 0.332, 0.0001], ["Ga", 0.333, 0.6658, 0.0018], ["Ga", 0.33, 0.1643, 0.0006], ["Ga", 0.499, 0.5001, 0.0023], ["Ga", 0.6703, 0.8365, 0.0008], ["Ga", 0.4986, 0.0001, 0.0011], ["Ga", 0.6659, 0.3331, 0.9989], ["Ga", 0.8345, 0.6682, 0.9999], ["Ga", 0.8328, 0.1652, 0.9983], ["N", 0.1652, 0.6655, 0.0137], ["N", 0.3316, 0.9988, 0.0144], ["N", 0.1641, 0.1659, 0.0136], ["N", 0.3316, 0.4983, 0.0141], ["N", 0.5004, 0.833, 0.0141], ["N", 0.4987, 0.3316, 0.0135], ["N", 0.6674, 0.6676, 0.0139], ["N", 0.8353, 0.0024, 0.0139], ["N", 0.6676, 0.1681, 0.0126], ["N", 0.8332, 0.4998, 0.013], ["N", 0.0003, 0.8343, 0.0129], ["N", 0.9996, 0.3326, 0.0131], ["Ga", 0.166, 0.6665, 0.0552], ["Ga", 0.3329, 0.9997, 0.0554], ["Ga", 0.1659, 0.1663, 0.055], ["Ga", 0.3325, 0.4993, 0.0557], ["Ga", 0.5004, 0.8335, 0.0554], ["Ga", 0.4999, 0.3324, 0.0552], ["Ga", 0.6674, 0.6674, 0.0554], ["Ga", 0.8343, 0.001, 0.055], ["Ga", 0.6675, 0.1673, 0.0547], ["Ga", 0.8334, 0.4999, 0.0548], ["Ga", 0.0002, 0.834, 0.0548], ["Ga", 0.9998, 0.333, 0.0547], ["N", 0.0, 0.5, 0.0689], ["N", 0.1667, 0.8333, 0.0689], ["N", 0.0, 0.0, 0.0689], ["N", 0.1667, 0.3333, 0.0689], ["N", 0.3333, 0.6667, 0.0689], ["N", 0.3333, 0.1667, 0.0689], ["N", 0.5, 0.5, 0.0689], ["N", 0.6667, 0.8333, 0.0689], ["N", 0.5, 0.0, 0.0689], ["N", 0.6667, 0.3333, 0.0689], ["N", 0.8333, 0.6667, 0.0689], ["N", 0.8333, 0.1667, 0.0689], ["Ga", 0.0, 0.5, 0.1105], ["Ga", 0.1667, 0.8333, 0.1105], ["Ga", 0.0, 0.0, 0.1105], ["Ga", 0.1667, 0.3333, 0.1105], ["Ga", 0.3333, 0.6667, 0.1105], ["Ga", 0.3333, 0.1667, 0.1105], ["Ga", 0.5, 0.5, 0.1105], ["Ga", 0.6667, 0.8333, 0.1105], ["Ga", 0.5, 0.0, 0.1105], ["Ga", 0.6667, 0.3333, 0.1105], ["Ga", 0.8333, 0.6667, 0.1105], ["Ga", 0.8333, 0.1667, 0.1105], ["N", 0.1667, 0.6667, 0.1241], ["N", 0.3333, 1.0, 0.1241], ["N", 0.1667, 0.1667, 0.1241], ["N", 0.3333, 0.5, 0.1241], ["N", 0.5, 0.8333, 0.1241], ["N", 0.5, 0.3333, 0.1241], ["N", 0.6667, 0.6667, 0.1241], ["N", 0.8333, 1.0, 0.1241], ["N", 0.6667, 0.1667, 0.1241], ["N", 0.8333, 0.5, 0.1241], ["N", 0.0, 0.8333, 0.1241], ["N", 1.0, 0.3333, 0.1241], ["Ga", 0.1667, 0.6667, 0.1658], ["Ga", 0.3333, 1.0, 0.1658], ["Ga", 0.1667, 0.1667, 0.1658], ["Ga", 0.3333, 0.5, 0.1658], ["Ga", 0.5, 0.8333, 0.1658], ["Ga", 0.5, 0.3333, 0.1658], ["Ga", 0.6667, 0.6667, 0.1658], ["Ga", 0.8333, 1.0, 0.1658], ["Ga", 0.6667, 0.1667, 0.1658], ["Ga", 0.8333, 0.5, 0.1658], ["Ga", 0.0, 0.8333, 0.1658], ["Ga", 1.0, 0.3333, 0.1658], ["N", 0.0, 0.5, 0.1794], ["N", 0.1667, 0.8333, 0.1794], ["N", 0.0, 0.0, 0.1794], ["N", 0.1667, 0.3333, 0.1794], ["N", 0.3333, 0.6667, 0.1794], ["N", 0.3333, 0.1667, 0.1794], ["N", 0.5, 0.5, 0.1794], ["N", 0.6667, 0.8333, 0.1794], ["N", 0.5, 0.0, 0.1794], ["N", 0.6667, 0.3333, 0.1794], ["N", 0.8333, 0.6667, 0.1794], ["N", 0.8333, 0.1667, 0.1794], ["Ga", 0.0, 0.5, 0.221], ["Ga", 0.1667, 0.8333, 0.221], ["Ga", 0.0, 0.0, 0.221], ["Ga", 0.1667, 0.3333, 0.221], ["Ga", 0.3333, 0.6667, 0.221], ["Ga", 0.3333, 0.1667, 0.221], ["Ga", 0.5, 0.5, 0.221], ["Ga", 0.6667, 0.8333, 0.221], ["Ga", 0.5, 0.0, 0.221], ["Ga", 0.6667, 0.3333, 0.221], ["Ga", 0.8333, 0.6667, 0.221], ["Ga", 0.8333, 0.1667, 0.221], ["N", 0.1667, 0.6667, 0.2347], ["N", 0.3333, 1.0, 0.2347], ["N", 0.1667, 0.1667, 0.2347], ["N", 0.3333, 0.5, 0.2347], ["N", 0.5, 0.8333, 0.2347], ["N", 0.5, 0.3333, 0.2347], ["N", 0.6667, 0.6667, 0.2347], ["N", 0.8333, 1.0, 0.2347], ["N", 0.6667, 0.1667, 0.2347], ["N", 0.8333, 0.5, 0.2347], ["N", 0.0, 0.8333, 0.2347], ["N", 1.0, 0.3333, 0.2347], ["H", 0.3333, 1.0, 0.2564], ["H", 0.1667, 0.1667, 0.2564], ["H", 0.3333, 0.5, 0.2564], ["H", 0.5, 0.8333, 0.2564], ["H", 0.6667, 0.6667, 0.2564], ["H", 0.6667, 0.1667, 0.2564], ["H", 0.8333, 0.5, 0.2564], ["H", 0.0, 0.8333, 0.2564], ["H", 1.0, 0.3333, 0.2564], ["Nb", 0.751, 0.4374, 0.8041], ["O", 0.4792, 0.0744, 0.7938], ["Sc", 0.5348, 0.829, 0.7385], ["Sc", 0.8005, 0.4582, 0.7226], ["O", 0.5013, 0.8441, 0.7784], ["O", 0.0792, 0.8865, 0.6818], ["Nb", 0.0144, 0.7114, 0.6612], ["Nb", 0.0994, 0.6858, 0.8257], ["Sc", 0.2659, 0.9098, 0.7075], ["O", 0.4724, 0.6924, 0.6868], ["O", 0.7831, 0.8359, 0.9026], ["O", 0.1424, 0.6229, 0.8591], ["O", 0.6652, 0.8603, 0.6327], ["O", 0.7743, 0.765, 0.6774], ["O", 0.7449, 0.8808, 0.7292], ["O", 0.9922, 0.0056, 0.9594], ["Sc", 0.3326, 0.8743, 0.777], ["O", 0.2722, 0.1097, 0.8148], ["O", 0.4536, 0.4425, 0.69], ["O", 0.3355, 0.6614, 0.9619], ["O", 0.2042, 0.3662, 0.6379], ["O", 0.1993, 0.4783, 0.6898], ["O", 0.8078, 0.2756, 0.694], ["O", 0.3371, 0.8274, 0.912], ["O", 0.4845, 0.6792, 0.9161], ["O", 0.9643, 0.2227, 0.7386], ["O", 0.1947, 0.2219, 0.7098], ["O", 0.6531, 0.3053, 0.6399], ["Sc", 0.0077, 0.3265, 0.9378], ["O", 0.9883, 0.5063, 0.6377], ["O", 0.8459, 0.2154, 0.636], ["Sc", 0.5003, 0.8567, 0.6596], ["O", 0.2239, 0.0531, 0.9061], ["Sc", 0.5243, 0.505, 0.8426], ["O", 0.738, 0.6033, 0.7839], ["Sc", 0.1737, 0.661, 0.9408], ["Sc", 0.5089, 0.8397, 0.9428], ["O", 0.4885, 0.5192, 0.637], ["Nb", 0.8161, 0.9289, 0.6611], ["O", 0.1859, 0.5125, 0.9149], ["Sc", 0.3286, 0.9971, 0.9405], ["O", 0.3836, 0.3371, 0.7496], ["O", 0.4295, 0.577, 0.8688], ["Nb", 0.4048, 0.2873, 0.7128], ["O", 0.4783, 0.9844, 0.9623], ["Nb", 0.7887, 0.776, 0.7558], ["O", 0.4254, 0.9551, 0.6838], ["O", 0.5016, 0.5058, 0.9622], ["O", 0.9814, 0.8876, 0.7596], ["Nb", 0.8308, 0.3518, 0.6578], ["O", 0.4576, 0.5702, 0.8083], ["O", 0.8646, 0.527, 0.6808], ["Nb", 0.1461, 0.2816, 0.7441], ["Nb", 0.4617, 0.1805, 0.8234], ["Nb", 0.6165, 0.7755, 0.8851], ["O", 0.3014, 0.1357, 0.9622], ["Sc", 0.8055, 0.0973, 0.7126], ["O", 0.1587, 0.799, 0.6348], ["Sc", 0.4904, 0.9818, 0.8864], ["O", 0.8499, 0.1721, 0.9593], ["O", 0.9979, 0.7559, 0.8408], ["O", 0.6307, 0.0452, 0.7358], ["O", 0.4316, 0.3057, 0.8573], ["O", 0.1327, 0.1715, 0.7755], ["Nb", 0.3453, 0.519, 0.659], ["Sc", 0.5593, 0.1574, 0.7523], ["Sc", 0.6165, 0.6411, 0.7027], ["O", 0.6371, 0.9535, 0.9078], ["O", 0.4253, 0.0777, 0.8593], ["Sc", 0.1366, 0.0865, 0.6699], ["O", 0.5201, 0.3603, 0.8041], ["O", 0.3501, 0.0229, 0.7444], ["O", 0.9999, 0.5171, 0.7328], ["O", 0.9515, 0.5265, 0.8071], ["O", 0.0158, 0.4974, 0.9601], ["Sc", 0.4935, 0.7619, 0.8159], ["O", 0.147, 0.8435, 0.7933], ["O", 0.5523, 0.6476, 0.7444], ["O", 0.4953, 0.1473, 0.9123], ["O", 0.1761, 0.3347, 0.9596], ["O", 0.6764, 0.2764, 0.8261], ["O", 0.9858, 0.0028, 0.6358], ["O", 0.9511, 0.0701, 0.6858], ["O", 0.7331, 0.8212, 0.7896], ["Sc", 0.3473, 0.4922, 0.9341], ["O", 0.7246, 0.5436, 0.8357], ["Sc", 0.8169, 0.7484, 0.8224], ["O", 0.6763, 0.8624, 0.9622], ["Nb", 0.1053, 0.0001, 0.7926], ["O", 0.3102, 0.7635, 0.7363], ["O", 0.2228, 0.4746, 0.7479], ["Sc", 0.1554, 0.1516, 0.936], ["O", 0.3267, 0.1187, 0.69], ["O", 0.1758, 0.8233, 0.9605], ["O", 0.7616, 0.6182, 0.7278], ["O", 0.4906, 0.8332, 0.8619], ["O", 0.815, 0.6605, 0.9605], ["Nb", 0.1747, 0.5829, 0.7188], ["Sc", 0.301, 0.6438, 0.881], ["O", 0.4949, 0.9985, 0.6322], ["Sc", 0.4585, 0.1185, 0.6572], ["O", 0.8775, 0.6898, 0.6351], ["Nb", 0.6613, 0.5106, 0.9436], ["O", 0.6657, 0.7467, 0.8469], ["O", 0.635, 0.5134, 0.9061], ["O", 0.3479, 0.6666, 0.6366], ["O", 0.7207, 0.357, 0.766], ["O", 0.6885, 0.9761, 0.6794], ["O", 0.9741, 0.9596, 0.8181], ["O", 0.3387, 0.3214, 0.9145], ["O", 0.3061, 0.1355, 0.637], ["O", 0.0016, 0.1689, 0.916], ["Nb", 0.3888, 0.2083, 0.8924], ["O", 0.5783, 0.2934, 0.7173], ["Sc", 0.5151, 0.5037, 0.7751], ["Sc", 0.835, 0.9967, 0.934], ["O", 0.2989, 0.7505, 0.8136], ["O", 0.6589, 0.3545, 0.9596], ["O", 0.151, 0.7013, 0.6909]]}, "definitions": "The barrier for holes is the channel's valence edge less the insulator's, and that for electrons is the insulator's conduction edge less the channel's. By our own rule, the glass's valence edge passes over one filled level for every 20 anions, which in oxides usually puts it 0.2 to 0.7 eV under the highest, and with nitrogen can put it further. Its conduction edge passes over up to as many empty levels that are spread over fewer than ten atoms.", "notes_on_the_results": {"known_limit": "Against 12 measured cases on GaN and SiC, ten of this method's conduction edges were within about 0.8 eV, as often high as low. MgO's was about 3 eV too low, and that of an oxide of Al and Ti 1.5 eV too high. So a change in the barrier for electrons between insulators was no better than predicting none. "}, "run_times": ["r²SCAN and HSE06 on the channel's crystal (4 atoms): 11 s on 16 vCPUs (Intel Xeon).", "melt, quench and vibrations of the glass with PET-MAD, 6 runs (104 atoms): 2,080 to 2,595 s each on 4 vCPUs (AMD EPYC).", "r²SCAN relaxation of the glass in the DFT code, 6 runs (104 atoms): 195 to 730 s each on 16 vCPUs (AMD EPYC, Intel Xeon).", "levels of the glass in the DFT code, once with HSE06 and twice with dielectric-dependent PBE0, 6 runs (104 atoms): 246 to 1,120 s each on 16 vCPUs (AMD EPYC, Intel Xeon).", "melt and quench of the insulator on the channel with PET-MAD, 10 runs (287 atoms): 770 to 1,794 s each on 16 vCPUs (AMD EPYC, Intel Xeon).", "r²SCAN relaxation of the stack in the DFT code, 10 runs (377 atoms): 385 to 1,036 s each on 16 vCPUs (AMD EPYC, Intel Xeon)."]}